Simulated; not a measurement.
{"material": "amorphous Ge₂₁Se₆₈Te₁₁", "nominal_atomic_percent": {"Ge": 21.0, "Se": 68.0, "Te": 11.0}, "how_its_cells_were_made": "A learned potential (a NEP) cooled 6 melts of about 100 atoms (starting temperature 1200 K) at 0.7 K/ps, under 0.3 GPa, and another, PET-MAD, annealed them. VASP, in r²SCAN+rVV10 without spin, then relaxed each glass's atoms and volume at 0 K. The melts were cooled under a load, which was chosen to bring six trial glasses near their measured densities. So fast a quench leaves more disorder than a real glass has, and the composition may really crystallise or unmix.", "cell": "Number 5 of 6. One cell's values scatter about the glass's.", "atoms_in_the_cell": {"Ge": 21, "Se": 68, "Te": 11}, "structure": {"method": "A learned potential's quench, last relaxed in r²SCAN+rVV10 by our DFT code.", "cubic_cell_side_angstrom": 14.585, "positions_angstrom": {"Ge": [[9.3, 0.21, 9.36], [12.35, 2.15, 8.61], [7.11, 6.9, 11.2], [3.56, 8.63, 14.53], [3.32, 14.33, 12.77], [1.99, 2.98, 3.7], [0.25, 8.15, 6.51], [8.53, 4.28, 3.08], [9.07, 3.5, 8.97], [10.5, 2.29, 0.9], [11.57, 10.87, 14.56], [7.88, 10.06, 6.11], [7.02, 1.75, 1.38], [10.86, 6.48, 4.85], [10.02, 8.0, 12.8], [12.37, 14.06, 1.68], [3.1, 13.78, 9.11], [2.81, 1.1, 6.03], [0.85, 5.14, 1.84], [9.94, 12.76, 6.63], [4.1, 6.75, 11.8]], "Se": [[11.38, 7.51, 6.95], [13.42, 6.52, 7.52], [3.05, 4.85, 2.64], [2.07, 7.33, 10.69], [3.07, 0.86, 3.68], [1.65, 13.97, 7.22], [1.45, 2.69, 13.76], [3.78, 7.08, 6.87], [9.58, 7.93, 3.45], [8.44, 6.27, 13.09], [3.78, 11.53, 9.46], [1.88, 0.45, 14.51], [2.34, 9.51, 12.75], [13.55, 9.58, 5.09], [8.52, 13.45, 4.84], [12.41, 2.33, 14.08], [5.97, 3.96, 7.17], [5.55, 5.12, 10.88], [10.02, 4.56, 1.26], [4.33, 10.54, 7.38], [7.83, 0.8, 11.08], [8.71, 2.96, 11.3], [9.51, 4.56, 5.2], [7.81, 5.29, 8.07], [11.18, 1.14, 2.87], [8.83, 12.6, 8.74], [5.85, 9.36, 0.09], [3.82, 6.25, 14.12], [13.8, 10.31, 14.21], [5.06, 0.84, 6.69], [12.62, 5.18, 3.96], [13.63, 10.3, 8.84], [0.69, 6.11, 14.24], [12.24, 1.47, 6.3], [5.15, 5.49, 5.68], [1.91, 6.91, 5.33], [4.33, 12.27, 13.35], [12.18, 6.96, 12.34], [0.02, 2.96, 2.34], [6.21, 3.87, 0.54], [8.68, 1.65, 7.57], [1.87, 5.58, 9.0], [10.61, 11.86, 12.56], [12.44, 11.97, 11.08], [1.7, 3.2, 6.06], [8.74, 1.09, 14.44], [7.79, 2.09, 3.56], [1.19, 9.68, 8.08], [5.71, 14.38, 1.67], [7.77, 7.95, 4.99], [4.77, 0.91, 9.03], [10.03, 9.06, 0.32], [14.19, 6.78, 3.14], [2.43, 8.95, 2.03], [10.2, 10.45, 6.21], [4.81, 1.54, 12.38], [6.51, 5.34, 2.37], [9.5, 9.41, 10.97], [6.71, 12.1, 5.51], [1.73, 13.91, 11.04], [14.4, 14.19, 2.86], [8.79, 7.53, 9.6], [5.53, 8.64, 11.54], [0.02, 2.23, 9.39], [11.32, 4.28, 8.86], [12.43, 14.58, 13.92], [11.52, 0.53, 10.12], [11.11, 12.05, 1.97]], "Te": [[6.55, 13.18, 14.18], [6.46, 9.28, 8.16], [1.03, 11.14, 4.94], [5.89, 10.62, 2.31], [4.44, 8.72, 3.64], [1.06, 11.99, 2.37], [13.82, 9.84, 11.52], [12.86, 6.92, 0.22], [12.41, 13.56, 6.46], [2.8, 3.02, 11.6], [0.17, 4.44, 10.6]]}}, "density": {"method": "The volume that VASP's r²SCAN+rVV10 gave after the learned potential's quench.", "known_error": "It was about 4% under the measured density in 32 chalcogenide glasses and films.", "g_per_cm3": 4.44}, "thermal_conductivity": {"method": "Calculated by the harmonic theory of Allen and Feldman, in r²SCAN+rVV10 without spin, by our plane-wave PAW DFT code. That relaxed the cell's atoms again at its volume, to 0.003 eV/Å, and found its force constants by perturbation theory, at 300 eV and Γ. They were interpolated to 4×4×4 wavevectors. The long-ranged forces of the Born charges are left out in this cell, where the filled and empty levels at that k-point, which may be a defect's, lie within 0.5 eV, and the levels there are smeared by 0.05 eV. A mode's diffusivity sums its couplings to the others by the heat flux, and we gave that sum's delta function a Gaussian's standard deviation of 0.36 meV, which is four spacings of the lower half of the modes. The modes have Bose–Einstein statistics, and the structure is frozen at every temperature. Anharmonicity, the long free paths of sound waves, any electrons' heat and a film's interfaces are left out.", "known_error": "It usually reads low, and it failed its check on changes. For about 35 chalcogenide glasses and films at room temperature, it gave a median of about 0.75 of the measured value, and 0.6 to 1.15 for eight in ten. Most bulk selenides read about 0.7, as did Ge₂Sb₂Te₅, the best-measured film, while one laboratory's films and two Te-rich glasses mostly read high. It followed the changes among bulk Ge–Ga–Se glasses, but among like tellurides it did worse than assuming none. Other temperatures are unchecked, and many such glasses soften or crystallise below 600 K.", "at_300_k_w_per_m_k": 0.133, "along_x_y_and_z_at_300_k_w_per_m_k": [0.148, 0.126, 0.126], "by_temperature_w_per_m_k": {"100 K": 0.123, "150 K": 0.129, "200 K": 0.131, "250 K": 0.133, "300 K": 0.133, "400 K": 0.134, "500 K": 0.134, "600 K": 0.135}}, "run_times": ["r²SCAN+rVV10 relaxation, perturbation theory and Allen–Feldman sums in our DFT code (100 atoms): 1,051 s on 16 vCPUs (AMD EPYC)."]}